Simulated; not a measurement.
{"formula": "Cs2Pd(SO4)2", "space_group": "P-1", "property": "relaxed structure and formation energy", "method": {"name": "r²SCAN", "program": "dft", "known_error": "On oxides and halides in our tests, it missed measured formation enthalpies by 0.07 eV per atom and volumes by 1% on average. Its competing phases and elements may have used any of our builds. Put on one zero, their energies agreed within 0.13 meV per atom in nine of ten, but about one magnetic run in fifty ended in another state."}, "notes": ["A learned potential took the relaxation's first steps, and DFT finished it. No distortion of lower symmetry was looked for, except any that an order of spins or orbitals brings, so the crystal may be unstable against one.", "The hull is built from a list of measured and predicted phases of these elements, in the same method. Most of those were relaxed by a learned potential and then loosely by DFT, which in a few left the potential's cell as it was.", "In our tests the cohesive energies of 22 transition metals missed by 0.4 eV per atom on average, and a compound carries its elements' errors in proportion.", "A label such as O1 counts that element's sites, in the structure's order.", "In our tests on compounds of Rh, Ir, Pd, Pt or Au with oxygen or a halogen, the gap in r²SCAN was typically 30 to 50% narrower than HSE06's, which may itself be too wide."], "caution": "Some of these results are doubtful; see the notes after them.", "values": {"formation_energy_eV_per_atom": -1.632, "energy_above_hull_meV_per_atom": 0, "cohesive_energy_eV_per_atom": 4.25, "band_gap_eV": 2.21, "gap_is_direct": true, "least_direct_gap_eV": 2.21, "density_g_per_cm3": 3.66, "volume_Å3_per_atom": 19.7, "magnetic_order": "none", "dimensions_of_bonding": 3, "is_polar": false, "nearest_neighbours_Å": {"S–O": 1.45, "Pd–O": 2.02, "Cs–O": 3.02}, "neighbours": {"Cs": "8 O at 3.02 to 3.33 Å", "Pd": "4 O (2 at 2.02 and 2 at 2.03 Å) [PdO₄ square, angles 85 to 95°]", "S": "4 O (1 at 1.45, 1 at 1.46 and 2 at 1.52 Å)", "O1": "1 S at 1.52 Å, 1 Pd at 2.02 Å (S–O–Pd 123°) and 1 Cs at 3.29 Å", "O2": "1 S at 1.46 Å and 3 Cs (1 at 3.02, 1 at 3.12 and 1 at 3.33 Å)", "O3": "1 S at 1.52 Å, 1 Pd at 2.03 Å (S–O–Pd 125°) and 2 Cs at 3.29 and 3.32 Å", "O4": "1 S at 1.45 Å and 2 Cs at 3.03 and 3.12 Å"}, "shortest_distances_of_other_pairs_Å": {"Cs–Pd": 3.79}, "lowest_mixture_of_other_formulas": [{"formula": "Cs2S2O7", "space_group": "P-1", "share_of_atoms": 0.846, "formation_energy_eV_per_atom": -1.809, "structure_is_by_analogy": true}, {"formula": "PdO", "space_group": "P4_2/mmc", "share_of_atoms": 0.154, "formation_energy_eV_per_atom": -0.586, "structure_is_from": "the Materials Project"}], "energy_above_that_mixture_meV_per_atom": -11}, "structure": {"cell": {"a": 4.911, "b": 7.858, "c": 7.591, "alpha": 74.18, "beta": 77.26, "gamma": 66.36}, "sites": [["Cs", "2i", 0.386, 0.3235, 0.2908], ["Pd", "1a", 0, 0, 0], ["S", "2i", 0.4155, 0.2274, 0.8034], ["O", "2i", 0.2154, 0.1783, 0.9767], ["O", "2i", 0.2662, 0.4216, 0.7069], ["O", "2i", 0.3202, 0.7687, 0.1261], ["O", "2i", 0.5097, 0.089, 0.6878]], "relaxed_in": "r²SCAN", "before_relaxation": {"source": "a guess, made by putting other elements into another crystal's structure, and relaxing or resizing it with learned potentials", "space_group": "P-1", "cell": {"a": 5.115, "b": 7.508, "c": 7.565, "alpha": 74.59, "beta": 89.44, "gamma": 70.88}, "sites": [["Cs", "2i", 0.3197, 0.3403, 0.2861], ["Pd", "1a", 0, 0, 0], ["S", "2i", 0.3859, 0.2364, 0.8038], ["O", "2i", 0.1564, 0.2215, 0.9306], ["O", "2i", 0.2902, 0.4351, 0.6794], ["O", "2i", 0.3696, 0.7786, 0.074], ["O", "2i", 0.4566, 0.0839, 0.7098]]}}, "notes_on_the_results": {"notes": ["The crystal's relaxation moved far from the starting structure.", "Through its 4 O, Pd shares corners with 4 S. Through its 4 O, S shares corners with 2 Pd. That count leaves out Cs.", "The formation energy is relative to bcc Cs, fcc Pd (ferromagnetic in r²SCAN, unlike the real metal; the moments lower that metal by about 10 meV per Pd atom), orthorhombic S₈ and O₂ molecules.", "Another structure of this formula, one built by analogy with a form of Na₂PdS₂O₈, in space group C2/m, lies 5 meV per atom above the crystal, which counts as a tie, and its volume is about 3% larger.", "No moments survive from a start with parallel spins.", "The band gap is direct, at the zone-boundary point k = (0.5, 0, 0). Here k is in the reciprocal axes of the conventional cell."]}, "run_times": {"relaxation_and_ground_state": ["The learned potential PET-MAD, first guess at the structure, which DFT may not use (13 atoms): 13 s on 4 vCPUs (Intel Xeon).", "r²SCAN single point, 2 runs (13 atoms): 8 s (45 k-points, spin-polarised) and 9 s (168 k-points) on 16 vCPUs (AMD EPYC).", "r²SCAN relaxation, 2 runs (13 atoms): 7 s (40 k-points, 2 steps) and 24 s (45 k-points, 18 steps) on 16 vCPUs (AMD EPYC).", "r²SCAN single point with band energies, 2 runs (13 atoms, 40 k-points): 5 s (bands at 70 k-points) and 11 s (bands at 171 k-points) on 16 vCPUs.", "Together these used 18 vCPU-minutes."]}}